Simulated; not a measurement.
{"formula": "TiTeSe4", "space_group": "C2/m", "property": "one free layer's structure and bands, and the energy to peel it off the crystal", "method": {"name": "r²SCAN+rVV10, with HSE06 for the gap that is marked so", "program": "dft", "known_error": "In our tests its exfoliation energies lay within the wide scatter of measurements for three crystals and 35% under the one measurement for a fourth, the gaps of 11 monolayers were on average a fifth narrower than tunnelling spectra give on a substrate (which itself narrows them), and the ionisation energies of three dichalcogenides were within 0.15 eV of the usual values on a substrate, so that with the narrow gaps their affinities came out 0.4 to 0.6 eV too large, while wide-gap BN's ionisation energy was 1.5 eV too small. Those tests were all without HSE06."}, "notes": ["X lies along the layer's a, and Y along its b.", "The layer's other figures leave out spin–orbit coupling.", "The shortest contact between the crystal's layers is Se–Se.", "The layer was relaxed with about 14 Å of vacuum between its images, keeping its symmetry, and wasn't tested for distortions or unstable vibrations. Its cell is converged to about 0.3% by its stress, with any steps made between relaxations in fixed cells.", "The space group and the ground state are the bulk crystal's, as are the sizes of the errors in the later notes, though their warnings about the method hold for the layer too."], "caution": "Some of these results are doubtful; see the notes after them.", "values": {"exfoliation_energy_meV_per_Å2": 18.7, "exfoliation_energy_meV_per_atom": 78, "exfoliation_energy_from_a_better_stacking_meV_per_Å2": 19.0, "layer_band_gap_eV": 0.39, "layer_gap_is_direct": null, "layer_least_direct_gap_eV": 0.43, "layer_least_direct_gap_at": "Y", "layer_band_gap_hse06_eV": 0.7, "layer_band_gap_with_spin_orbit_eV": 0.33, "layer_ionisation_energy_eV": 5.43, "layer_electron_affinity_eV": 5.04, "layer_magnetic_order": "none", "layer_thickness_between_outermost_nuclei_Å": 3.14, "layer_strain_when_freed_percent": {"least": -0.2, "greatest": -0.1}, "layer_spacing_in_the_crystal_Å": 6.06, "shortest_contact_between_layers_Å": 3.57}, "structure": {"free_layer": {"layer_group_in_its_standard_setting": "p2/m11", "cell": {"a": 3.731, "b": 6.659, "gamma": 90.0}, "columns": ["element", "x", "y", "height_Å"], "atoms": [["Ti", 0.0, 0.0, 0.0], ["Te", 0.5, 0.5, 0.0], ["Se", 0.0, 0.3059, -1.569], ["Se", 0.5, 0.8472, -1.486], ["Se", 0.5, 0.1528, 1.486], ["Se", 0.0, 0.6941, 1.569]], "relaxed_in": "r²SCAN+rVV10"}, "bulk_crystal": {"cell": {"a": 13.741, "b": 3.735, "c": 6.673, "beta": 118.04}, "sites": [["Ti", "2a", 0, 0, 0], ["Te", "2d", 0, 0.5, 0.5], ["Se", "4i", 0.1296, 0, 0.8192], ["Se", "4i", 0.3775, 0, 0.7283]], "relaxed_in": "r²SCAN+rVV10", "starting_structure": "a calculated one from the Alexandria database"}}, "ground_state": {"method": "r²SCAN+rVV10", "program": "dft", "energy_above_hull_meV_per_atom": 28, "magnetic_order": "none"}, "notes_on_the_results": {"notes": ["By an estimate from runs of rigid layers, the crystal would gain 0.4 meV/Å² by sliding its layers to another stacking.", "The layer's gap comes out indirect, with its valence top at Y and its conduction bottom at X, but by under 0.1 eV, too little for the method to settle.", "In HSE06, by the DFT code, at the same positions and without spin–orbit coupling, the layer's gap is 0.70 eV, indirect by 0.13 eV. The crystal's gap in HSE06 is 0.39 eV.", "In the DFT code's r²SCAN+rVV10, the layer's gap is 0.33 eV with spin–orbit coupling and 0.39 eV without. The gaps alone don't show whether it has inverted the bands.", "The remaining notes are on the crystal's structure and ground state.", "In r²SCAN+rVV10, a gap as narrow as this crystal's is often half the real one, or less.", "Spin–orbit coupling takes the ground state's density of states at the Fermi level from 0.00 to 0.05 per eV per atom."]}, "run_times": {"this_property": ["r²SCAN+rVV10 single point, 9 runs (6 atoms, 1,485 k-points): 24 to 32 s each on 16 vCPUs (AMD EPYC), summing to 4.0 min.", "r²SCAN+rVV10 single point, 3 runs (6 atoms): from 10 s (45 k-points, cell with vacuum) to 19 s (135 k-points, cell with vacuum) on 4 vCPUs (AMD EPYC), summing to 41 s.", "r²SCAN+rVV10 relaxation in a fixed cell, 4 runs (6 atoms, 135 k-points, cell with vacuum): from 9 s to 14 s (both of those: 4 steps) on 16 vCPUs (AMD EPYC), summing to 45 s.", "r²SCAN+rVV10 single point with band energies, 2 runs (6 atoms, 45 k-points, bands at 83 k-points, cell with vacuum): 8 s each on 16 vCPUs (AMD EPYC).", "r²SCAN+rVV10 single point with band energies, 6 runs (6 atoms, 45 k-points, cell with vacuum): from 12 s to 15 s (both of those: bands at 8 k-points) on 4 vCPUs (AMD EPYC), summing to 81 s.", "HSE06 single point with band energies (6 atoms, 32 k-points, bands at 2 k-points, cell with vacuum): 15 s on 32 vCPUs (Intel Xeon).", "HSE06 single point with band energies, 2 runs (6 atoms, 108 k-points): 19 s (bands at 3 k-points) and 21 s (bands at 5 k-points) on 16 vCPUs (AMD EPYC).", "HSE06 single point (6 atoms, 32 k-points, cell with vacuum): 16 s on 32 vCPUs (AMD EPYC).", "HSE06 single point (6 atoms, 108 k-points): 13 s on 16 vCPUs (AMD EPYC).", "r²SCAN+rVV10+SOC single point with band energies, 2 runs (6 atoms, 30 k-points): 12 s (bands at 12 k-points) and 16 s (with a search for the band edges over many further k-points) on 16 vCPUs (AMD EPYC).", "Together these used 2.1 vCPU-hours."]}}